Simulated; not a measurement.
{"series": "On amorphous AlF₃, one Al atom takes one Br after another", "what_changes": "their number", "about": "These values are gathered from the members' own records, and the series may have further members that aren't given here. A pair of members is compared in the methods that have both. The methods disagree on it if two put it in opposite orders, each by more than any stated margin, and it's otherwise too close to tell if one is within that margin. Signs are counted likewise. A percentage is null where the mean size is within the margin. Agreement between methods doesn't show that they're right.", "quantities": [{"quantity": "the energy to take up the last ligand from its acid, in eV", "methods_and_checks": ["A model of a step in thermal atomic layer etching. Materials and reagents are varied systematically, so this pair needn't be a known or workable etch. Each value is the energy of its equation's right side less the left, so a large positive one is a very unfavourable step. What isn't in square brackets is a gas. Each gas is the one written molecule, though some would condense or form dimers, as those of Al and Ga do strongly. Plane-wave PAW DFT, with no zero-point terms. Learned potentials proposed the structures, r²SCAN+rVV10 converged them, and any other method is a single point on those. RPBE has no dispersion term, so can put a state that dispersion binds, as it does a large adsorbed molecule, far too high. This sort missed our check against the temperatures at which chlorosilanes and TiCl₄ begin to etch fluoride powders, which tests only an order. Over 17 cases, the energy of an atom's whole removal from one flat face in r²SCAN+rVV10 put 28 of 38 like pairs (74%) in the measured order, where the mark was 75% and chance gives 50%. Those cases rest on seven slabs, and no other ligand or sort of surface was tested. With two or more ligands on the atom, one search alone can miss a far lower form. "], "members": [{"member": "1", "note": "[surface] + HBr → [Al with 1 Br] + HF. Its own record lists a doubt.", "r²SCAN+rVV10": 0.36, "HSE06-D3(BJ)": 0.24, "rev-vdW-DF2": 0.37, "RPBE": 0.37, "ωB97M-V": 0.32}, {"member": "2", "note": "[Al with 1 Br] + HBr → [Al with 2 Br] + HF. Its own record lists a doubt.", "r²SCAN+rVV10": 0.53, "HSE06-D3(BJ)": 0.31, "rev-vdW-DF2": 0.48, "RPBE": 0.55, "ωB97M-V": 0.47}, {"member": "3", "note": "[Al with 2 Br] + HBr → [Al with 3 Br] + HF. By a learned potential, the surface with 3 Br on its Al atom and 3 F fewer is metastable by about 0.8 eV. Its own record lists a doubt.", "r²SCAN+rVV10": 1.18, "HSE06-D3(BJ)": 0.94, "rev-vdW-DF2": 1.12, "RPBE": 1.27, "ωB97M-V": 1.11}], "agreement": {"margin": 0.03, "all methods but RPBE": {"on_each_member's_sign": {"agree": 3, "disagree": 0}, "on_each_pair's_order": {"agree": 3, "disagree": 0}}, "all methods": {"on_each_member's_sign": {"agree": 3, "disagree": 0}, "on_each_pair's_order": {"agree": 3, "disagree": 0}}, "HSE06-D3(BJ) against r²SCAN+rVV10": {"on_each_member's_sign": {"agree": 3, "disagree": 0}, "on_each_pair's_order": {"agree": 3, "disagree": 0}, "mean_difference": -0.193, "mean_absolute_difference_as_percent_of_the_mean_size": 28.0, "mean_absolute_difference_in_changes_between_members_as_percent_of_their_mean_size": 14.6}, "rev-vdW-DF2 against r²SCAN+rVV10": {"on_each_member's_sign": {"agree": 3, "disagree": 0}, "on_each_pair's_order": {"agree": 3, "disagree": 0}, "mean_difference": -0.0333, "mean_absolute_difference_as_percent_of_the_mean_size": 5.8, "mean_absolute_difference_in_changes_between_members_as_percent_of_their_mean_size": 8.5}, "ωB97M-V against r²SCAN+rVV10": {"on_each_member's_sign": {"agree": 3, "disagree": 0}, "on_each_pair's_order": {"agree": 3, "disagree": 0}, "mean_difference": -0.0567, "mean_absolute_difference_as_percent_of_the_mean_size": 8.2, "mean_absolute_difference_in_changes_between_members_as_percent_of_their_mean_size": 3.7}, "RPBE against r²SCAN+rVV10": {"on_each_member's_sign": {"agree": 3, "disagree": 0}, "on_each_pair's_order": {"agree": 3, "disagree": 0}, "mean_difference": 0.04, "mean_absolute_difference_as_percent_of_the_mean_size": 5.8, "mean_absolute_difference_in_changes_between_members_as_percent_of_their_mean_size": 9.8}}}, {"quantity": "the energy for the atom to leave with its ligands, in eV", "methods_and_checks": ["A model of a step in thermal atomic layer etching. Materials and reagents are varied systematically, so this pair needn't be a known or workable etch. Each value is the energy of its equation's right side less the left, so a large positive one is a very unfavourable step. What isn't in square brackets is a gas. Each gas is the one written molecule, though some would condense or form dimers, as those of Al and Ga do strongly. Plane-wave PAW DFT, with no zero-point terms. Learned potentials proposed the structures, r²SCAN+rVV10 converged them, and any other method is a single point on those. RPBE has no dispersion term, so can put a state that dispersion binds, as it does a large adsorbed molecule, far too high. This sort missed our check against the temperatures at which chlorosilanes and TiCl₄ begin to etch fluoride powders, which tests only an order. Over 17 cases, the energy of an atom's whole removal from one flat face in r²SCAN+rVV10 put 28 of 38 like pairs (74%) in the measured order, where the mark was 75% and chance gives 50%. Those cases rest on seven slabs, and no other ligand or sort of surface was tested. With two or more ligands on the atom, one search alone can miss a far lower form. "], "members": [{"member": "1", "note": "[Al with 1 Br] → [vacancy] + AlF₂Br. Its own record lists a doubt.", "r²SCAN+rVV10": 4.24, "HSE06-D3(BJ)": 3.83, "rev-vdW-DF2": 3.57, "RPBE": 2.25, "ωB97M-V": 4.09}, {"member": "2", "note": "[Al with 2 Br] → [vacancy] + AlFBr₂. Its own record lists a doubt.", "r²SCAN+rVV10": 3.94, "HSE06-D3(BJ)": 3.65, "rev-vdW-DF2": 3.33, "RPBE": 1.9, "ωB97M-V": 3.84}, {"member": "3", "note": "[Al with 3 Br] → [vacancy] + AlBr₃. By a learned potential, the surface with 3 Br on its Al atom and 3 F fewer is metastable by about 0.8 eV. Its own record lists a doubt.", "r²SCAN+rVV10": 2.99, "HSE06-D3(BJ)": 2.83, "rev-vdW-DF2": 2.45, "RPBE": 0.84, "ωB97M-V": 2.95}], "agreement": {"margin": 0.03, "all methods but RPBE": {"on_each_member's_sign": {"agree": 3, "disagree": 0}, "on_each_pair's_order": {"agree": 3, "disagree": 0}}, "all methods": {"on_each_member's_sign": {"agree": 3, "disagree": 0}, "on_each_pair's_order": {"agree": 3, "disagree": 0}}, "HSE06-D3(BJ) against r²SCAN+rVV10": {"on_each_member's_sign": {"agree": 3, "disagree": 0}, "on_each_pair's_order": {"agree": 3, "disagree": 0}, "mean_difference": -0.287, "mean_absolute_difference_as_percent_of_the_mean_size": 7.7, "mean_absolute_difference_in_changes_between_members_as_percent_of_their_mean_size": 20.0}, "rev-vdW-DF2 against r²SCAN+rVV10": {"on_each_member's_sign": {"agree": 3, "disagree": 0}, "on_each_pair's_order": {"agree": 3, "disagree": 0}, "mean_difference": -0.607, "mean_absolute_difference_as_percent_of_the_mean_size": 16.3, "mean_absolute_difference_in_changes_between_members_as_percent_of_their_mean_size": 10.4}, "ωB97M-V against r²SCAN+rVV10": {"on_each_member's_sign": {"agree": 3, "disagree": 0}, "on_each_pair's_order": {"agree": 3, "disagree": 0}, "mean_difference": -0.0967, "mean_absolute_difference_as_percent_of_the_mean_size": 2.6, "mean_absolute_difference_in_changes_between_members_as_percent_of_their_mean_size": 8.8}, "RPBE against r²SCAN+rVV10": {"on_each_member's_sign": {"agree": 3, "disagree": 0}, "on_each_pair's_order": {"agree": 3, "disagree": 0}, "mean_difference": -2.06, "mean_absolute_difference_as_percent_of_the_mean_size": 55.3, "mean_absolute_difference_in_changes_between_members_as_percent_of_their_mean_size": 12.8}}}, {"quantity": "the energy of the whole removal from this site, in eV", "methods_and_checks": ["A model of a step in thermal atomic layer etching. Materials and reagents are varied systematically, so this pair needn't be a known or workable etch. Each value is the energy of its equation's right side less the left, so a large positive one is a very unfavourable step. What isn't in square brackets is a gas. Each gas is the one written molecule, though some would condense or form dimers, as those of Al and Ga do strongly. Plane-wave PAW DFT, with no zero-point terms. Learned potentials proposed the structures, r²SCAN+rVV10 converged them, and any other method is a single point on those. RPBE has no dispersion term, so can put a state that dispersion binds, as it does a large adsorbed molecule, far too high. This sort missed our check against the temperatures at which chlorosilanes and TiCl₄ begin to etch fluoride powders, which tests only an order. Over 17 cases, the energy of an atom's whole removal from one flat face in r²SCAN+rVV10 put 28 of 38 like pairs (74%) in the measured order, where the mark was 75% and chance gives 50%. Those cases rest on seven slabs, and no other ligand or sort of surface was tested. With two or more ligands on the atom, one search alone can miss a far lower form. "], "members": [{"member": "1", "note": "[surface] + HBr → [vacancy] + AlF₂Br + HF. Its own record lists a doubt.", "r²SCAN+rVV10": 4.61, "HSE06-D3(BJ)": 4.07, "rev-vdW-DF2": 3.93, "RPBE": 2.62, "ωB97M-V": 4.41}, {"member": "2", "note": "[surface] + 2 HBr → [vacancy] + AlFBr₂ + 2 HF. Its own record lists a doubt.", "r²SCAN+rVV10": 4.83, "HSE06-D3(BJ)": 4.2, "rev-vdW-DF2": 4.18, "RPBE": 2.82, "ωB97M-V": 4.63}, {"member": "3", "note": "[surface] + 3 HBr → [vacancy] + AlBr₃ + 3 HF. Its own record lists a doubt.", "r²SCAN+rVV10": 5.06, "HSE06-D3(BJ)": 4.32, "rev-vdW-DF2": 4.42, "RPBE": 3.02, "ωB97M-V": 4.85}], "agreement": {"margin": 0.03, "all methods but RPBE": {"on_each_member's_sign": {"agree": 3, "disagree": 0}, "on_each_pair's_order": {"agree": 3, "disagree": 0}}, "all methods": {"on_each_member's_sign": {"agree": 3, "disagree": 0}, "on_each_pair's_order": {"agree": 3, "disagree": 0}}, "HSE06-D3(BJ) against r²SCAN+rVV10": {"on_each_member's_sign": {"agree": 3, "disagree": 0}, "on_each_pair's_order": {"agree": 3, "disagree": 0}, "mean_difference": -0.637, "mean_absolute_difference_as_percent_of_the_mean_size": 13.2, "mean_absolute_difference_in_changes_between_members_as_percent_of_their_mean_size": 44.4}, "rev-vdW-DF2 against r²SCAN+rVV10": {"on_each_member's_sign": {"agree": 3, "disagree": 0}, "on_each_pair's_order": {"agree": 3, "disagree": 0}, "mean_difference": -0.657, "mean_absolute_difference_as_percent_of_the_mean_size": 13.6, "mean_absolute_difference_in_changes_between_members_as_percent_of_their_mean_size": 8.9}, "ωB97M-V against r²SCAN+rVV10": {"on_each_member's_sign": {"agree": 3, "disagree": 0}, "on_each_pair's_order": {"agree": 3, "disagree": 0}, "mean_difference": -0.203, "mean_absolute_difference_as_percent_of_the_mean_size": 4.2, "mean_absolute_difference_in_changes_between_members_as_percent_of_their_mean_size": 2.2}, "RPBE against r²SCAN+rVV10": {"on_each_member's_sign": {"agree": 3, "disagree": 0}, "on_each_pair's_order": {"agree": 3, "disagree": 0}, "mean_difference": -2.01, "mean_absolute_difference_as_percent_of_the_mean_size": 41.7, "mean_absolute_difference_in_changes_between_members_as_percent_of_their_mean_size": 11.1}}}, {"quantity": "the energy to take up the last ligand from another reagent, in eV", "methods_and_checks": ["A model of a step in thermal atomic layer etching. Materials and reagents are varied systematically, so this pair needn't be a known or workable etch. Each value is the energy of its equation's right side less the left, so a large positive one is a very unfavourable step. What isn't in square brackets is a gas. Each gas is the one written molecule, though some would condense or form dimers, as those of Al and Ga do strongly. Plane-wave PAW DFT, with no zero-point terms. Learned potentials proposed the structures, r²SCAN+rVV10 converged them, and any other method is a single point on those. RPBE has no dispersion term, so can put a state that dispersion binds, as it does a large adsorbed molecule, far too high. This sort missed our check against the temperatures at which chlorosilanes and TiCl₄ begin to etch fluoride powders, which tests only an order. Over 17 cases, the energy of an atom's whole removal from one flat face in r²SCAN+rVV10 put 28 of 38 like pairs (74%) in the measured order, where the mark was 75% and chance gives 50%. Those cases rest on seven slabs, and no other ligand or sort of surface was tested. With two or more ligands on the atom, one search alone can miss a far lower form. "], "members": [{"member": "1", "note": "[surface] + SiBr₄ → [Al with 1 Br] + SiFBr₃. Its own record lists a doubt.", "r²SCAN+rVV10": -0.18, "HSE06-D3(BJ)": -0.17, "rev-vdW-DF2": -0.12, "RPBE": -0.09, "ωB97M-V": -0.21}, {"member": "2", "note": "[Al with 1 Br] + SiBr₄ → [Al with 2 Br] + SiFBr₃. Its own record lists a doubt.", "r²SCAN+rVV10": -0.02, "HSE06-D3(BJ)": -0.09, "rev-vdW-DF2": 0.0, "RPBE": 0.09, "ωB97M-V": -0.07}, {"member": "3", "note": "[Al with 2 Br] + SiBr₄ → [Al with 3 Br] + SiFBr₃. By a learned potential, the surface with 3 Br on its Al atom and 3 F fewer is metastable by about 0.8 eV. Its own record lists a doubt.", "r²SCAN+rVV10": 0.63, "HSE06-D3(BJ)": 0.54, "rev-vdW-DF2": 0.64, "RPBE": 0.81, "ωB97M-V": 0.57}], "agreement": {"margin": 0.03, "all methods but RPBE": {"on_each_member's_sign": {"agree": 2, "disagree": 0, "too_close_to_tell": 1}, "on_each_pair's_order": {"agree": 3, "disagree": 0}}, "all methods": {"on_each_member's_sign": {"agree": 2, "disagree": 1}, "on_each_pair's_order": {"agree": 3, "disagree": 0}}, "HSE06-D3(BJ) against r²SCAN+rVV10": {"on_each_member's_sign": {"agree": 2, "disagree": 0, "too_close_to_tell": 1}, "on_each_pair's_order": {"agree": 3, "disagree": 0}, "mean_difference": -0.05, "mean_absolute_difference_as_percent_of_the_mean_size": 20.5, "mean_absolute_difference_in_changes_between_members_as_percent_of_their_mean_size": 12.3}, "rev-vdW-DF2 against r²SCAN+rVV10": {"on_each_member's_sign": {"agree": 2, "disagree": 0, "too_close_to_tell": 1}, "on_each_pair's_order": {"agree": 3, "disagree": 0}, "mean_difference": 0.03, "mean_absolute_difference_as_percent_of_the_mean_size": 10.8, "mean_absolute_difference_in_changes_between_members_as_percent_of_their_mean_size": 6.2}, "ωB97M-V against r²SCAN+rVV10": {"on_each_member's_sign": {"agree": 2, "disagree": 0, "too_close_to_tell": 1}, "on_each_pair's_order": {"agree": 3, "disagree": 0}, "mean_difference": -0.0467, "mean_absolute_difference_as_percent_of_the_mean_size": 16.9, "mean_absolute_difference_in_changes_between_members_as_percent_of_their_mean_size": 3.7}, "RPBE against r²SCAN+rVV10": {"on_each_member's_sign": {"agree": 2, "disagree": 0, "too_close_to_tell": 1}, "on_each_pair's_order": {"agree": 3, "disagree": 0}, "mean_difference": 0.127, "mean_absolute_difference_as_percent_of_the_mean_size": 45.8, "mean_absolute_difference_in_changes_between_members_as_percent_of_their_mean_size": 11.1}}}, {"quantity": "the energy of the whole removal from this site by that reagent, in eV", "methods_and_checks": ["A model of a step in thermal atomic layer etching. Materials and reagents are varied systematically, so this pair needn't be a known or workable etch. Each value is the energy of its equation's right side less the left, so a large positive one is a very unfavourable step. What isn't in square brackets is a gas. Each gas is the one written molecule, though some would condense or form dimers, as those of Al and Ga do strongly. Plane-wave PAW DFT, with no zero-point terms. Learned potentials proposed the structures, r²SCAN+rVV10 converged them, and any other method is a single point on those. RPBE has no dispersion term, so can put a state that dispersion binds, as it does a large adsorbed molecule, far too high. This sort missed our check against the temperatures at which chlorosilanes and TiCl₄ begin to etch fluoride powders, which tests only an order. Over 17 cases, the energy of an atom's whole removal from one flat face in r²SCAN+rVV10 put 28 of 38 like pairs (74%) in the measured order, where the mark was 75% and chance gives 50%. Those cases rest on seven slabs, and no other ligand or sort of surface was tested. With two or more ligands on the atom, one search alone can miss a far lower form. "], "members": [{"member": "1", "note": "[surface] + SiBr₄ → [vacancy] + AlF₂Br + SiFBr₃. Its own record lists a doubt.", "r²SCAN+rVV10": 4.06, "HSE06-D3(BJ)": 3.66, "rev-vdW-DF2": 3.45, "RPBE": 2.16, "ωB97M-V": 3.88}, {"member": "2", "note": "[surface] + 2 SiBr₄ → [vacancy] + AlFBr₂ + 2 SiFBr₃. Its own record lists a doubt.", "r²SCAN+rVV10": 3.73, "HSE06-D3(BJ)": 3.39, "rev-vdW-DF2": 3.22, "RPBE": 1.9, "ωB97M-V": 3.56}, {"member": "3", "note": "[surface] + 3 SiBr₄ → [vacancy] + AlBr₃ + 3 SiFBr₃. Its own record lists a doubt.", "r²SCAN+rVV10": 3.41, "HSE06-D3(BJ)": 3.11, "rev-vdW-DF2": 2.98, "RPBE": 1.65, "ωB97M-V": 3.25}], "agreement": {"margin": 0.03, "all methods but RPBE": {"on_each_member's_sign": {"agree": 3, "disagree": 0}, "on_each_pair's_order": {"agree": 3, "disagree": 0}}, "all methods": {"on_each_member's_sign": {"agree": 3, "disagree": 0}, "on_each_pair's_order": {"agree": 3, "disagree": 0}}, "HSE06-D3(BJ) against r²SCAN+rVV10": {"on_each_member's_sign": {"agree": 3, "disagree": 0}, "on_each_pair's_order": {"agree": 3, "disagree": 0}, "mean_difference": -0.347, "mean_absolute_difference_as_percent_of_the_mean_size": 9.3, "mean_absolute_difference_in_changes_between_members_as_percent_of_their_mean_size": 15.4}, "rev-vdW-DF2 against r²SCAN+rVV10": {"on_each_member's_sign": {"agree": 3, "disagree": 0}, "on_each_pair's_order": {"agree": 3, "disagree": 0}, "mean_difference": -0.517, "mean_absolute_difference_as_percent_of_the_mean_size": 13.8, "mean_absolute_difference_in_changes_between_members_as_percent_of_their_mean_size": 27.7}, "ωB97M-V against r²SCAN+rVV10": {"on_each_member's_sign": {"agree": 3, "disagree": 0}, "on_each_pair's_order": {"agree": 3, "disagree": 0}, "mean_difference": -0.17, "mean_absolute_difference_as_percent_of_the_mean_size": 4.6, "mean_absolute_difference_in_changes_between_members_as_percent_of_their_mean_size": 3.1}, "RPBE against r²SCAN+rVV10": {"on_each_member's_sign": {"agree": 3, "disagree": 0}, "on_each_pair's_order": {"agree": 3, "disagree": 0}, "mean_difference": -1.83, "mean_absolute_difference_as_percent_of_the_mean_size": 49.0, "mean_absolute_difference_in_changes_between_members_as_percent_of_their_mean_size": 21.5}}}]}